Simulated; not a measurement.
{"formula": "Ca2CoRhO6", "space_group": "P-1", "property": "altermagnetism and spin splitting", "method": {"name": "r²SCAN+U (U = 2.3 eV on Co)", "program": "dft", "known_error": "Its classing of a given order agreed with a second analysis for all 137 antiferromagnets in our tests, so it is as sure as the calculated order and structure."}, "notes": ["These values belong to the calculated collinear order, which may well not be the real one, and another order would have others.", "The remaining notes are on the crystal's structure and ground state.", "r²SCAN+U can choose the wrong magnetic order, or give one to a crystal that really has none."], "caution": "The crystal's structure or ground state is in some doubt; see the notes after the results.", "structure": {"cell": {"a": 5.363, "b": 5.408, "c": 5.385, "alpha": 119.54, "beta": 118.94, "gamma": 90.78}, "sites": [["Ca", "2i", 0.2643, 0.7653, 0.5172], ["Co", "1a", 0, 0, 0], ["Rh", "1e", 0.5, 0.5, 0], ["O", "2i", 0.1627, 0.6519, 0.9076], ["O", "2i", 0.3001, 0.1985, 0.0072], ["O", "2i", 0.3033, 0.2001, 0.5091]], "relaxed_in": "r²SCAN+U (U = 2.3 eV on Co)", "starting_structure": "a calculated one from the Alexandria database"}, "values": {"is_altermagnet": false, "largest_spin_moment_within_a_sphere_μB": 2.9}, "ground_state": {"method": "r²SCAN+U", "program": "dft", "energy_above_hull_meV_per_atom": 73, "magnetic_order": "antiferromagnetic", "kind_of_order_is_decided_in_this_method": false}, "notes_on_the_results": {"notes": ["In the calculated order, spins are parallel out to 3.83 Å, and opposed in half of the Co–Rh pairs at 3.87 Å and in none of the Co–Co pairs at 5.36 Å. The real crystal's pattern can be another.", "It isn't an altermagnet, since a translation takes one spin's atoms to the other's, which makes the two spins' bands the same at every k-point. None of the orders that were searched is one.", "The remaining notes are on the crystal's structure and ground state.", "The magnetic order is undecided, since the lowest states are too close to rank with confidence.", "In its magnetic order, a distortion shifts atoms by up to 0.02 Å, which is averaged out in the structure that is given.", "The crystal comes out as a metal with its U, which suits insulators: a U favours moments, and an order of charges or orbitals that would open a gap can be missed.", "The ground state leaves out spin–orbit coupling, which is strong on Rh, and can change or remove the moments, and with them the order and any gap."]}}